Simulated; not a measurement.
{"formula": "LiAl2(OH)6Br", "space_group": "P6_3/mcm", "property": "Bader charges", "method": {"name": "r²SCAN+rVV10, with Bader's analysis of the density", "program": "our DFT code", "known_error": "In our tests on over 100 crystals, our DFT code's and VASP's mean charges of an element differed by 0.01 e in the median, and by about 0.3 e at most, in perchlorates, where our DFT code's match a calculation with all the electrons."}, "notes": ["A Bader charge is not an oxidation state: in a salt it's usually smaller, and in an alloy it also counts how the atoms share the space.", "Our own script averages the atoms' charges, and gives any maximum of the density on a bond between two like atoms of a non-metal or metalloid to those atoms.", "The remaining notes are on the crystal's structure and ground state.", "The gap in r²SCAN+rVV10 is typically 20 to 30% too narrow, by our tests."], "structure": {"cell": {"a": 5.078, "c": 14.88}, "sites": [["Li", "2b", 0, 0, 0], ["Al", "4d", "1/3", "2/3", 0], ["O", "12k", 0.3653, 0, 0.0653], ["H", "12k", 0.3199, 0, 0.1285], ["Br", "2a", 0, 0, 0.25]], "relaxed_in": "r²SCAN+rVV10", "starting_structure": "a calculated one from the Materials Project"}, "values": {"mean_charges_e": {"Li": 0.9, "Al": 2.6, "O": -1.5, "H": 0.61, "Br": -0.75}, "mean_basin_volumes_Å3": {"Li": 2.9, "Al": 3.1, "O": 14.9, "H": 2.7, "Br": 45.4}}, "ground_state": {"method": "r²SCAN+rVV10", "program": "our DFT code", "energy_above_hull_meV_per_atom": 0, "magnetic_order": "none"}, "notes_on_the_results": {"notes": ["The basins leave out 4% of the cell, where the density is under 0.001 electrons per bohr³."]}, "run_times": {"this_property": ["Our DFT code, r²SCAN+rVV10 single point with Bader charges (32 atoms, 192 k-points): 19 s on 16 vCPUs (Intel Xeon)."]}}